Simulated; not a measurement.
{"series": "the step H in the O vacancy + H on a nearby anion → the vacancy + H₂, in a cell of charge +2, at the O vacancy of amorphous HfO₂ in a stack of amorphous HfO₂ on amorphous In₃GaZn₂O₈, by its depth at interface 2, amorphous In₃GaZn₂O₈ over amorphous HfO₂", "what_changes": "its depth, and with it the local bonds and strain, which differ from site to site", "about": "These values are gathered from the members' own records, and the series may have further members that aren't given here. A pair of members is compared in the methods that have both. The methods disagree on it if two put it in opposite orders, each by more than any stated margin, and it's otherwise too close to tell if one is within that margin. Signs are counted likewise. A percentage is null where the mean size is within the margin. Agreement between methods doesn't show that they're right.", "quantities": [{"quantity": "the barrier from the start, in eV", "methods_and_checks": ["Plane-wave PAW DFT, with waves that fade out about a cutoff of 510 eV and end at 561, the one k-point (¼, ¼, ¼) and 0.01 eV of Gaussian smearing. A learned potential proposed each route, and r²SCAN and HSE06 each relaxed its ends and its elastic band, unless a member's note says otherwise. The other hybrids are single points on HSE06's path, and the other functionals on r²SCAN's. Each member has its own lowest route, so the partner atoms can differ, as well as what the series changes. A route has a start and an end. Each is this route's own local minimum, with the reactants or the products side by side, and their lowest form can lie well under it. Against 10 measured activation energies of H₂'s reaction with dangling bonds and of the H's loss, with zero-point terms, HSE06 was 0.35 eV off on average (16% of their size). That missed our marks, but beat predicting no change between like cases. The others' mean misses were: HISS 0.36 eV (17%), r²SCAN 0.39 eV (18%). At the Si and Ge of a channel, its barriers counted from H₂ in the gas were on average 0.33 eV too low (21%), and its energies to free an H atom 0.48 eV too high (18%). Some of the measured barriers count from H₂ dissolved in the oxide, which could move that first error by 0.1 eV (6%) either way. Those are all in Si, SiGe, SiC or SiO₂, and no other material's, passivant's or step's energy was checked."], "members": [{"member": "at a depth of 0.0 Å (O125, which was bonded to two Hf and one In)", "note": "In r²SCAN another route's start, with the reactants placed otherwise, lies 0.33 eV under this one's, so the barrier from there is that much higher. The two paths differ in whether Zn53–O98 changes, so some of the functionals' spread may come from that.", "HSE06": 0.35, "HISS": 0.4, "r²SCAN": 0.3}, {"member": "at a depth of 1.2 Å (O204, which was bonded to two Hf and one Zn)", "note": "In HSE06 and r²SCAN the program warned that an end may lie above its minimum, which would make the barrier from it too low. In HSE06 and r²SCAN an atom over 5 Å away moves by over 0.4 Å between the ends, so the energies may include a change in the stack itself. In r²SCAN another route's start, with the reactants placed otherwise, lies 0.17 eV under this one's, so the barrier from there is that much higher.", "HSE06": 0.72, "HISS": 0.78, "r²SCAN": 0.55}, {"member": "at a depth of 1.4 Å (O111, which was bonded to three Hf and one In)", "note": "In HSE06 and r²SCAN the end's H₂ is stretched, so it is bound to the site and not free. In HSE06 and r²SCAN the program warned that an end may lie above its minimum, which would make the barrier from it too low. In HSE06 and r²SCAN an atom over 5 Å away moves by over 0.4 Å between the ends, so the energies may include a change in the stack itself. In HSE06 the path dips at least 0.10 eV under its start on that side of the top, so the barrier from that dip is higher. In r²SCAN the path dips at least 0.06 eV under its start on that side of the top, so the barrier from that dip is higher. The two paths differ in whether Hf172–O201, In27–O240, In39–O204, Zn50–O125 and O99–Hf162 change, so some of the functionals' spread may come from that.", "HSE06": 1.4, "HISS": 1.47, "r²SCAN": 1.25}, {"member": "at a depth of 6.0 Å (O194, which was bonded to three Hf)", "HSE06": 1.94, "HISS": 2.09, "r²SCAN": 1.79}], "agreement": {"margin": 0.05, "all methods": {"on_each_member's_sign": {"agree": 4, "disagree": 0}, "on_each_pair's_order": {"agree": 6, "disagree": 0}}, "HISS against HSE06": {"on_each_member's_sign": {"agree": 4, "disagree": 0}, "on_each_pair's_order": {"agree": 6, "disagree": 0}, "mean_difference": 0.0825, "mean_absolute_difference_as_percent_of_the_mean_size": 7.5, "mean_absolute_difference_in_changes_between_members_as_percent_of_their_mean_size": 5.7}, "r²SCAN against HSE06": {"on_each_member's_sign": {"agree": 4, "disagree": 0}, "on_each_pair's_order": {"agree": 6, "disagree": 0}, "mean_difference": -0.13, "mean_absolute_difference_as_percent_of_the_mean_size": 11.8, "mean_absolute_difference_in_changes_between_members_as_percent_of_their_mean_size": 6.6}}}, {"quantity": "the reverse barrier, in eV", "methods_and_checks": ["Plane-wave PAW DFT, with waves that fade out about a cutoff of 510 eV and end at 561, the one k-point (¼, ¼, ¼) and 0.01 eV of Gaussian smearing. A learned potential proposed each route, and r²SCAN and HSE06 each relaxed its ends and its elastic band, unless a member's note says otherwise. The other hybrids are single points on HSE06's path, and the other functionals on r²SCAN's. Each member has its own lowest route, so the partner atoms can differ, as well as what the series changes. A route has a start and an end. Each is this route's own local minimum, with the reactants or the products side by side, and their lowest form can lie well under it. Against 10 measured activation energies of H₂'s reaction with dangling bonds and of the H's loss, with zero-point terms, HSE06 was 0.35 eV off on average (16% of their size). That missed our marks, but beat predicting no change between like cases. The others' mean misses were: HISS 0.36 eV (17%), r²SCAN 0.39 eV (18%). At the Si and Ge of a channel, its barriers counted from H₂ in the gas were on average 0.33 eV too low (21%), and its energies to free an H atom 0.48 eV too high (18%). Some of the measured barriers count from H₂ dissolved in the oxide, which could move that first error by 0.1 eV (6%) either way. Those are all in Si, SiGe, SiC or SiO₂, and no other material's, passivant's or step's energy was checked."], "members": [{"member": "at a depth of 0.0 Å (O125, which was bonded to two Hf and one In)", "note": "In r²SCAN another route's start, with the reactants placed otherwise, lies 0.33 eV under this one's, so the barrier from there is that much higher. The two paths differ in whether Zn53–O98 changes, so some of the functionals' spread may come from that.", "HSE06": 0.13, "HISS": 0.15, "r²SCAN": 0.16}, {"member": "at a depth of 1.2 Å (O204, which was bonded to two Hf and one Zn)", "note": "In HSE06 and r²SCAN the program warned that an end may lie above its minimum, which would make the barrier from it too low. In HSE06 and r²SCAN an atom over 5 Å away moves by over 0.4 Å between the ends, so the energies may include a change in the stack itself. In r²SCAN another route's start, with the reactants placed otherwise, lies 0.17 eV under this one's, so the barrier from there is that much higher.", "HSE06": 0.34, "HISS": 0.28, "r²SCAN": 0.43}, {"member": "at a depth of 1.4 Å (O111, which was bonded to three Hf and one In)", "note": "In HSE06 and r²SCAN the end's H₂ is stretched, so it is bound to the site and not free. In HSE06 and r²SCAN the program warned that an end may lie above its minimum, which would make the barrier from it too low. In HSE06 and r²SCAN an atom over 5 Å away moves by over 0.4 Å between the ends, so the energies may include a change in the stack itself. In HSE06 the path dips at least 0.10 eV under its start on that side of the top, so the barrier from that dip is higher. In r²SCAN the path dips at least 0.06 eV under its start on that side of the top, so the barrier from that dip is higher. The two paths differ in whether Hf172–O201, In27–O240, In39–O204, Zn50–O125 and O99–Hf162 change, so some of the functionals' spread may come from that.", "HSE06": 0.33, "HISS": 0.34, "r²SCAN": 0.36}, {"member": "at a depth of 6.0 Å (O194, which was bonded to three Hf)", "HSE06": 0.47, "HISS": 0.55, "r²SCAN": 0.47}], "agreement": {"margin": 0.05, "all methods": {"on_each_member's_sign": {"agree": 4, "disagree": 0}, "on_each_pair's_order": {"agree": 4, "disagree": 1, "too_close_to_tell": 1}}, "HISS against HSE06": {"on_each_member's_sign": {"agree": 4, "disagree": 0}, "on_each_pair's_order": {"agree": 5, "disagree": 0, "too_close_to_tell": 1}, "mean_difference": 0.0125, "mean_absolute_difference_as_percent_of_the_mean_size": 13.4, "mean_absolute_difference_in_changes_between_members_as_percent_of_their_mean_size": 41.7}, "r²SCAN against HSE06": {"on_each_member's_sign": {"agree": 4, "disagree": 0}, "on_each_pair's_order": {"agree": 4, "disagree": 0, "too_close_to_tell": 2}, "mean_difference": 0.0375, "mean_absolute_difference_as_percent_of_the_mean_size": 11.8, "mean_absolute_difference_in_changes_between_members_as_percent_of_their_mean_size": 26.2}}}, {"quantity": "the reaction energy, in eV", "methods_and_checks": ["Plane-wave PAW DFT, with waves that fade out about a cutoff of 510 eV and end at 561, the one k-point (¼, ¼, ¼) and 0.01 eV of Gaussian smearing. A learned potential proposed each route, and r²SCAN and HSE06 each relaxed its ends and its elastic band, unless a member's note says otherwise. The other hybrids are single points on HSE06's path, and the other functionals on r²SCAN's. Each member has its own lowest route, so the partner atoms can differ, as well as what the series changes. A route has a start and an end. Each is this route's own local minimum, with the reactants or the products side by side, and their lowest form can lie well under it. Against 10 measured activation energies of H₂'s reaction with dangling bonds and of the H's loss, with zero-point terms, HSE06 was 0.35 eV off on average (16% of their size). That missed our marks, but beat predicting no change between like cases. The others' mean misses were: HISS 0.36 eV (17%), r²SCAN 0.39 eV (18%). At the Si and Ge of a channel, its barriers counted from H₂ in the gas were on average 0.33 eV too low (21%), and its energies to free an H atom 0.48 eV too high (18%). Some of the measured barriers count from H₂ dissolved in the oxide, which could move that first error by 0.1 eV (6%) either way. Those are all in Si, SiGe, SiC or SiO₂, and no other material's, passivant's or step's energy was checked."], "members": [{"member": "at a depth of 0.0 Å (O125, which was bonded to two Hf and one In)", "note": "In r²SCAN another route's start, with the reactants placed otherwise, lies 0.33 eV under this one's, so the barrier from there is that much higher. The two paths differ in whether Zn53–O98 changes, so some of the functionals' spread may come from that.", "HSE06": 0.22, "HISS": 0.24, "r²SCAN": 0.14}, {"member": "at a depth of 1.2 Å (O204, which was bonded to two Hf and one Zn)", "note": "In HSE06 and r²SCAN the program warned that an end may lie above its minimum, which would make the barrier from it too low. In HSE06 and r²SCAN an atom over 5 Å away moves by over 0.4 Å between the ends, so the energies may include a change in the stack itself. In r²SCAN another route's start, with the reactants placed otherwise, lies 0.17 eV under this one's, so the barrier from there is that much higher.", "HSE06": 0.38, "HISS": 0.51, "r²SCAN": 0.12}, {"member": "at a depth of 1.4 Å (O111, which was bonded to three Hf and one In)", "note": "In HSE06 and r²SCAN the end's H₂ is stretched, so it is bound to the site and not free. In HSE06 and r²SCAN the program warned that an end may lie above its minimum, which would make the barrier from it too low. In HSE06 and r²SCAN an atom over 5 Å away moves by over 0.4 Å between the ends, so the energies may include a change in the stack itself. In HSE06 the path dips at least 0.10 eV under its start on that side of the top, so the barrier from that dip is higher. In r²SCAN the path dips at least 0.06 eV under its start on that side of the top, so the barrier from that dip is higher. The two paths differ in whether Hf172–O201, In27–O240, In39–O204, Zn50–O125 and O99–Hf162 change, so some of the functionals' spread may come from that.", "HSE06": 1.07, "HISS": 1.14, "r²SCAN": 0.9}, {"member": "at a depth of 6.0 Å (O194, which was bonded to three Hf)", "HSE06": 1.47, "HISS": 1.54, "r²SCAN": 1.32}], "agreement": {"margin": 0.05, "all methods": {"on_each_member's_sign": {"agree": 4, "disagree": 0}, "on_each_pair's_order": {"agree": 5, "disagree": 0, "too_close_to_tell": 1}}, "HISS against HSE06": {"on_each_member's_sign": {"agree": 4, "disagree": 0}, "on_each_pair's_order": {"agree": 6, "disagree": 0}, "mean_difference": 0.0725, "mean_absolute_difference_as_percent_of_the_mean_size": 9.2, "mean_absolute_difference_in_changes_between_members_as_percent_of_their_mean_size": 7.4}, "r²SCAN against HSE06": {"on_each_member's_sign": {"agree": 4, "disagree": 0}, "on_each_pair's_order": {"agree": 5, "disagree": 0, "too_close_to_tell": 1}, "mean_difference": -0.165, "mean_absolute_difference_as_percent_of_the_mean_size": 21.0, "mean_absolute_difference_in_changes_between_members_as_percent_of_their_mean_size": 12.6}}}]}